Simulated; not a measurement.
{"material": "amorphous SiO₂/largely crystalline HfO₂ with an oxide layer of 75% Sc and 25% Mg", "family": "dipole layers between amorphous silica and largely crystalline hafnia", "design": {"dopant": "Mg", "codopant": "Sc", "share": 75}, "added_cations_1e14_per_cm2": {"Mg": 1.81, "Sc": 5.44}, "method": "Learned potentials made this structure. NEP89 quenched the two films, and PET-MAD relaxed them, and then, with every mass set to 25 u, melted the middle of the stack at 5000 K, held it at 3200 K for 4.5 ps, cooled it to 1400 K in 9 ps and then to 100 K, and relaxed it. r²SCAN at 500 eV (PAW, Γ point, dipole correction) then relaxed it for up to 12 steps, towards 0.12 eV/Å. Atoms tagged 0 stayed where the potentials put them, and those tagged 2 moved as one body. The undoped stacks' and crystalline oxides' values were calculated beforehand in the DFT code, with the same PAW files. A threshold shift is the vacuum step of a blank, which is the same stack with a layer of HfO₂, less this stack's.", "check_against_measurements": "This method missed its check: for six elements, differences between mean shifts were 0.32 V off, where 0.25 was allowed and predicting no change gives 0.44. That supports a large change's direction, and not its size. The other quantities are unchecked. Measured with Sc alone, in other stacks: −0.05 V for a whole film of its oxide, with fixed charge taken out (Adachi et al., ECS Transactions 11(4), 157, 2007).", "limits": "There is no silicon channel, gate metal or fixed charge, and the layer was put at the interface by hand. The potentials have no explicit long-range electrostatics. PET-MAD's energies favour large dipoles more than r²SCAN's do, so it probably exaggerates differences between layers. The slab's free faces can set its gap. The melt's height is fixed by an assumed volume for each oxide, which the added thickness mostly repeats.", "note": "This is one small glass. Its step scatters from glass to glass by 0.6 to 1.2 V, depending on the layer, so only the mean of many is a prediction. A state's shares are as the DFT code divides it among the atoms, and another division would give other shares.", "zero_of_the_shifts": "The blank only adds HfO₂ to HfO₂, which should shift nothing, yet its vacuum step lies 0.26 ± 0.05 V from that of the stack with no layer, for an unknown cause. So the zero of these shifts is unsure by about that much, and those from the blank were mostly more negative than the measured ones. This layer's mean shift is negative from the blank and positive from the stack with no layer, so the calculation doesn't show which way it moves a threshold.", "threshold_shift_of_all_cells_V": {"mean": -0.183, "standard_error": 0.07, "cells": 128, "mean_from_the_stack_with_no_layer": 0.082}, "r2SCAN": {"vacuum_step_hafnia_less_silica_eV": -0.881, "slab_gap_eV": 4.076, "highest_filled_state_shares": {"O": 0.94, "Si": 0.0, "Hf": 0.04, "Sc": 0.01, "Mg": 0.01}, "lowest_empty_state_shares": {"O": 0.39, "Si": 0.01, "Hf": 0.49, "Sc": 0.11, "Mg": 0.0}, "threshold_shift_V": -0.126, "largest_force_left_eV_per_angstrom": 0.095, "dopants": {"Mg": {"effective_coordination_number": 3.85, "oxygen_bond_angstrom": 2.016, "share_of_its_oxygens_on_Si": 0.62, "share_of_its_oxygens_on_Hf": 0.38}, "Sc": {"effective_coordination_number": 4.84, "oxygen_bond_angstrom": 2.078, "share_of_its_oxygens_on_Si": 0.57, "share_of_its_oxygens_on_Hf": 0.52}}, "Si_O_Si_bridges": 39, "oxygens_on_one_Si": 18, "O_O_bonds": 0}, "structure_from_the_learned_potentials": {"cell_angstrom": [10.5, 10.5, 29.0], "elements": "O Si O Si O O O O O O Si O Si O O O O Si O Si O O O Si O O Si O O O O Si Si Si O O Si O Si O O O O O O O Si Si Si O Si O Si Si O Si O O O O Si O Si Si O O O O O O Si O O Hf O O Hf Hf Hf Hf O Hf O O Hf O Hf Hf Hf Hf O Hf O O O Hf O O Hf Hf O O O O O O O O O O O Hf Hf O O O O O Hf O Hf Hf O Hf Hf O O O Hf O O O O O O O Hf O O O O O O O O O Sc O Mg O Sc O O O O Sc Sc Sc O Sc Mg O O", "tags": "0111001110100100101001000110011000001110001100011101000001111011111110112112122221121222211112211221122221221212112122212112111222211211111212111111111111111111111", "positions_angstrom": [[3.092, 1.121, 7.804], [0.957, 9.256, 10.549], [5.454, 6.08, 9.806], [3.679, 9.74, 14.912], [2.183, 6.984, 6.012], [3.866, 6.94, 8.053], [1.556, 1.966, 10.021], [10.175, 8.45, 9.886], [3.576, 9.909, 18.569], [9.058, 6.115, 8.722], [5.201, 7.833, 13.359], [5.565, 9.463, 7.645], [1.804, 0.98, 8.769], [0.301, 6.007, 10.636], [3.583, 2.873, 5.99], [0.832, 9.074, 6.651], [9.495, 1.896, 10.505], [8.568, 6.41, 7.211], [1.918, 9.95, 9.441], [7.041, 9.083, 8.207], [3.903, 4.361, 8.286], [8.967, 5.568, 16.103], [1.005, 6.893, 8.324], [4.42, 4.039, 6.772], [9.868, 6.897, 6.322], [6.464, 7.426, 14.313], [6.348, 2.978, 12.22], [9.535, 0.22, 5.643], [8.294, 2.97, 8.272], [10.37, 0.81, 14.773], [4.587, 9.314, 13.628], [8.001, 0.454, 6.176], [0.483, 0.132, 6.378], [3.167, 1.306, 6.198], [6.786, 10.088, 5.438], [8.024, 4.979, 6.588], [1.738, 6.39, 11.234], [7.711, 6.649, 11.196], [8.246, 5.25, 11.844], [7.524, 7.674, 7.453], [7.779, 2.079, 5.997], [0.487, 0.898, 7.824], [6.818, 8.586, 9.732], [9.281, 5.556, 13.033], [7.997, 10.326, 7.705], [5.934, 3.531, 6.979], [3.774, 6.914, 6.408], [8.336, 2.906, 9.96], [0.862, 2.394, 17.293], [1.753, 8.05, 11.412], [7.532, 3.424, 6.921], [5.421, 7.752, 11.775], [3.947, 5.738, 9.16], [5.308, 9.598, 6.048], [4.627, 8.132, 5.697], [0.841, 7.464, 6.8], [4.285, 0.281, 5.631], [6.91, 2.51, 10.721], [6.682, 1.966, 13.46], [0.482, 10.476, 11.497], [0.444, 1.609, 11.207], [4.343, 5.45, 5.944], [10.287, 6.888, 9.401], [6.346, 7.244, 10.556], [8.755, 4.325, 10.61], [1.959, 5.76, 12.662], [0.877, 2.349, 12.577], [2.901, 5.758, 10.334], [6.981, 4.464, 12.478], [1.712, 0.873, 5.566], [9.544, 6.73, 17.137], [0.559, 6.277, 17.609], [3.65, 3.132, 21.556], [6.842, 6.662, 19.092], [0.718, 3.135, 15.809], [8.85, 8.378, 23.51], [7.294, 4.221, 16.148], [10.147, 3.127, 23.138], [2.236, 8.379, 22.038], [4.899, 3.127, 23.14], [6.371, 10.127, 21.748], [6.21, 1.977, 18.206], [2.113, 9.319, 14.664], [8.899, 6.626, 21.552], [1.546, 10.175, 18.914], [8.85, 1.38, 23.51], [10.147, 6.626, 23.138], [10.148, 10.126, 23.139], [7.484, 1.377, 22.035], [8.212, 1.123, 15.096], [7.25, 8.647, 19.852], [8.905, 3.482, 19.51], [4.818, 3.398, 18.115], [8.899, 10.126, 21.553], [3.601, 8.38, 23.514], [3.415, 2.992, 19.43], [3.058, 3.525, 14.639], [3.601, 4.884, 23.514], [2.235, 4.88, 22.039], [3.323, 8.006, 17.788], [6.512, 6.033, 17.197], [0.791, 4.877, 23.56], [3.601, 1.38, 23.513], [8.851, 4.879, 23.511], [1.122, 6.629, 21.749], [2.43, 4.902, 19.881], [8.901, 3.128, 21.552], [6.044, 8.376, 23.558], [4.933, 1.424, 19.739], [6.372, 3.127, 21.75], [6.336, 10.412, 18.16], [4.898, 10.126, 23.139], [8.382, 10.193, 18.825], [4.993, 7.774, 19.0], [6.043, 1.377, 23.561], [8.737, 6.842, 18.523], [1.122, 3.128, 21.751], [1.122, 10.129, 21.75], [7.485, 4.877, 22.035], [1.159, 5.781, 15.082], [2.234, 1.379, 22.039], [0.972, 6.215, 19.548], [10.396, 8.274, 14.198], [7.484, 8.378, 22.035], [5.203, 9.829, 19.688], [2.006, 8.115, 19.71], [2.155, 1.414, 19.875], [3.65, 10.128, 21.555], [4.898, 6.626, 23.138], [6.371, 6.627, 21.748], [3.65, 6.63, 21.554], [10.185, 4.866, 19.956], [7.821, 1.489, 19.717], [0.793, 8.378, 23.562], [1.23, 0.818, 17.138], [8.768, 0.294, 16.928], [0.21, 9.585, 15.782], [10.171, 2.547, 18.322], [7.35, 4.907, 19.957], [0.793, 1.377, 23.562], [7.65, 3.418, 17.907], [6.043, 4.876, 23.56], [1.54, 8.85, 17.21], [4.245, 8.759, 16.119], [7.941, 9.951, 14.322], [3.499, 6.192, 16.859], [1.593, 7.374, 13.956], [3.609, 0.882, 14.922], [3.647, 4.787, 13.16], [4.067, 6.724, 13.866], [5.184, 6.429, 15.722], [4.758, 3.239, 12.524], [6.415, 2.049, 16.103], [9.306, 8.155, 16.409], [10.193, 9.671, 19.17], [10.05, 4.635, 14.588], [2.342, 4.645, 16.185], [4.959, 2.489, 14.59], [2.171, 3.251, 17.773], [1.607, 1.842, 14.356], [8.376, 8.104, 14.463], [5.574, 4.514, 15.153], [8.592, 3.27, 14.96]]}, "structure_after_r2SCAN": {"cell_angstrom": [10.5, 10.5, 29.0], "elements": "O Si O Si O O O O O O Si O Si O O O O Si O Si O O O Si O O Si O O O O Si Si Si O O Si O Si O O O O O O O Si Si Si O Si O Si Si O Si O O O O Si O Si Si O O O O O O Si O O Hf O O Hf Hf Hf Hf O Hf O O Hf O Hf Hf Hf Hf O Hf O O O Hf O O Hf Hf O O O O O O O O O O O Hf Hf O O O O O Hf O Hf Hf O Hf Hf O O O Hf O O O O O O O Hf O O O O O O O O O Sc O Mg O Sc O O O O Sc Sc Sc O Sc Mg O O", "tags": "0111001110100100101001000110011000001110001100011101000001111011111110112112122221121222211112211221122221221212112122212112111222211211111212111111111111111111111", "positions_angstrom": [[3.092, 1.121, 7.804], [0.939, 9.262, 10.531], [5.45, 6.078, 9.789], [3.476, 9.739, 14.844], [2.183, 6.984, 6.012], [3.866, 6.94, 8.053], [1.521, 1.971, 10.007], [10.159, 8.458, 9.862], [3.282, 9.9, 18.49], [9.058, 6.115, 8.722], [5.044, 7.867, 13.289], [5.565, 9.463, 7.645], [1.804, 0.98, 8.769], [0.284, 5.996, 10.608], [3.583, 2.873, 5.99], [0.832, 9.074, 6.651], [9.433, 1.886, 10.478], [8.568, 6.41, 7.211], [1.917, 9.95, 9.434], [7.041, 9.083, 8.207], [3.903, 4.361, 8.286], [8.736, 5.58, 16.039], [1.005, 6.893, 8.324], [4.42, 4.039, 6.772], [9.868, 6.897, 6.322], [6.294, 7.457, 14.254], [6.223, 2.993, 12.143], [9.535, 0.22, 5.643], [8.294, 2.97, 8.272], [10.168, 0.825, 14.681], [4.41, 9.337, 13.568], [8.001, 0.454, 6.176], [0.483, 0.132, 6.378], [3.167, 1.306, 6.198], [6.786, 10.088, 5.438], [8.024, 4.979, 6.588], [1.71, 6.385, 11.218], [7.651, 6.67, 11.196], [8.151, 5.249, 11.816], [7.524, 7.674, 7.453], [7.779, 2.079, 5.997], [0.487, 0.898, 7.824], [6.805, 8.596, 9.725], [9.186, 5.544, 12.996], [7.997, 10.326, 7.705], [5.934, 3.531, 6.979], [3.774, 6.914, 6.408], [8.282, 2.908, 9.947], [0.583, 2.412, 17.2], [1.72, 8.049, 11.391], [7.532, 3.424, 6.921], [5.326, 7.799, 11.712], [3.947, 5.738, 9.16], [5.308, 9.598, 6.048], [4.627, 8.132, 5.697], [0.841, 7.464, 6.8], [4.285, 0.281, 5.631], [6.836, 2.525, 10.665], [6.528, 1.969, 13.379], [0.449, 10.486, 11.464], [0.383, 1.615, 11.169], [4.343, 5.45, 5.944], [10.279, 6.896, 9.392], [6.301, 7.267, 10.544], [8.687, 4.329, 10.594], [1.858, 5.74, 12.642], [0.756, 2.378, 12.535], [2.901, 5.772, 10.337], [6.868, 4.471, 12.42], [1.712, 0.873, 5.566], [9.287, 6.765, 17.054], [0.298, 6.333, 17.534], [3.332, 3.148, 21.458], [6.574, 6.685, 19.002], [0.522, 3.132, 15.705], [8.532, 8.394, 23.413], [7.067, 4.237, 16.054], [9.829, 3.143, 23.041], [1.918, 8.396, 21.94], [4.581, 3.144, 23.043], [6.053, 10.144, 21.651], [5.911, 1.997, 18.088], [1.913, 9.336, 14.574], [8.581, 6.643, 21.455], [1.263, 10.192, 18.827], [8.532, 1.396, 23.413], [9.829, 6.643, 23.041], [9.83, 10.142, 23.042], [7.166, 1.394, 21.937], [8.016, 1.132, 14.981], [6.959, 8.674, 19.759], [8.598, 3.488, 19.417], [4.493, 3.386, 17.976], [8.581, 10.142, 21.456], [3.283, 8.396, 23.416], [3.122, 3.004, 19.342], [2.887, 3.491, 14.557], [3.283, 4.9, 23.417], [1.917, 4.897, 21.941], [3.038, 7.992, 17.706], [6.285, 6.028, 17.118], [0.473, 4.894, 23.463], [3.283, 1.397, 23.416], [8.533, 4.895, 23.414], [0.804, 6.646, 21.652], [2.12, 4.922, 19.785], [8.583, 3.144, 21.455], [5.726, 8.393, 23.461], [4.642, 1.437, 19.639], [6.054, 3.143, 21.652], [6.046, 10.433, 18.05], [4.58, 10.143, 23.042], [8.102, 10.207, 18.707], [4.727, 7.783, 18.885], [5.725, 1.393, 23.464], [8.469, 6.894, 18.437], [0.804, 3.144, 21.654], [0.804, 10.146, 21.653], [7.167, 4.894, 21.938], [0.997, 5.764, 15.051], [1.916, 1.395, 21.942], [0.652, 6.233, 19.478], [10.214, 8.249, 14.114], [7.166, 8.394, 21.938], [4.915, 9.854, 19.582], [1.706, 8.129, 19.624], [1.854, 1.436, 19.781], [3.332, 10.145, 21.458], [4.58, 6.643, 23.041], [6.053, 6.643, 21.651], [3.332, 6.646, 21.457], [9.872, 4.869, 19.861], [7.528, 1.496, 19.616], [0.475, 8.394, 23.465], [0.963, 0.84, 17.059], [8.506, 0.312, 16.826], [-0.022, 9.588, 15.679], [9.855, 2.59, 18.178], [7.053, 4.925, 19.857], [0.475, 1.393, 23.465], [7.337, 3.44, 17.826], [5.725, 4.892, 23.463], [1.28, 8.866, 17.111], [4.007, 8.756, 16.056], [7.779, 9.964, 14.192], [3.28, 6.206, 16.742], [1.414, 7.351, 13.923], [3.422, 0.879, 14.869], [3.535, 4.782, 13.123], [3.914, 6.76, 13.782], [4.99, 6.481, 15.653], [4.63, 3.26, 12.418], [6.182, 2.076, 15.994], [9.055, 8.178, 16.305], [9.906, 9.688, 19.072], [9.876, 4.622, 14.58], [2.194, 4.605, 16.114], [4.78, 2.486, 14.492], [1.88, 3.265, 17.708], [1.445, 1.815, 14.308], [8.194, 8.118, 14.325], [5.356, 4.548, 15.044], [8.397, 3.279, 14.909]]}, "run_times": ["melt and quench of 2 cells with the learned potential PET-MAD, 64 runs (163 atoms): 2,967 to 6,470 s each on 4 vCPUs (AMD EPYC, Intel Xeon).", "r²SCAN relaxation, 128 runs (163 atoms): 99 to 826 s each on 16 vCPUs (AMD EPYC, Intel Xeon).", "HSE06 single point, 4 runs (163 atoms): 669 to 952 s each on 16 vCPUs (Intel Xeon)."]}